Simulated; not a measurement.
{"formula": "FeNi2Al4", "space_group": "R-3m", "property": "magnetocrystalline anisotropy and orbital moments", "method": {"name": "r²SCAN with spin–orbit coupling, in the projected form, by second variation, summed by tetrahedra", "program": "dft", "known_error": "On 20 ferromagnetic metals in our tests, given their measured structures and orders, it had the measured easy direction for 16 and the anisotropy constant within a factor of two for 10, but another order can reverse its sign. r²SCAN has no unique form for spins that can tilt. On 60 random magnets with small cells, in the DFT code but with smearing, older PAW data and coarser k-meshes, the spin–orbit part in its multicollinear form, which we trust less, differed from the projected form's by a median of 21%, and had the other sign for 6. In the projected form, second variation came within 10% of self-consistent runs for 56 of the 58 of those that had both."}, "notes": ["The anisotropy is for 0 K, and includes the dipolar energy. We haven't tested the orbital moments against measurements.", "The remaining notes are on the crystal's structure and ground state.", "r²SCAN puts the magnetic metals Cr, Fe and Co too low in energy beside many of their compounds, so one that has been made can seem unstable, most of all where that element is among its competing phases.", "A non-collinear magnetic order, of which none was calculated, may be lower.", "r²SCAN can give a metal moments that are too large, or that the real one lacks, and can choose the wrong order."], "caution": "The crystal's structure or ground state is in some doubt; see the notes after the results.", "structure": {"cell": {"a": 4.038, "c": 19.517}, "sites": [["Fe", "3a", 0, 0, 0], ["Ni", "6c", 0, 0, 0.2537], ["Al", "6c", 0, 0, 0.129], ["Al", "6c", 0, 0, 0.3803]], "relaxed_in": "r²SCAN", "starting_structure": "a calculated one from the Alexandria database"}, "values": {"anisotropy_constant_MJ_per_m3": 0.021, "anisotropy_energy_meV_per_magnetic_atom": 0.012, "easy_axis": "[0.50 1 0.25]", "hard_axis": "[0.50 1 −0.13]", "direction_is_clear_of_the_k_point_error": true, "orbital_moments_μB": {"spins along [0.50 1 0.25]": {"Fe": 0.047, "Ni": 0.002}, "spins along a": {"Fe": 0.045, "Ni": 0.001}}}, "ground_state": {"method": "r²SCAN", "program": "dft", "energy_above_hull_meV_per_atom": 19, "magnetic_order": "antiferromagnetic"}, "notes_on_the_results": {"notes": ["In the calculated order, spins are opposed in 2/3 of the Fe–Fe pairs at 4.04 Å. The real crystal's pattern can be another.", "Spin–orbit coupling is added to the collinear state by second variation. In r²SCAN the spin moments within atomic spheres are Fe ±1.88, Ni ±0.05 μB.", "The easiest direction is [0.50 1 0.25]. Spins along a cost 0.0122 meV per magnetic atom more, and along [0.50 1 −0.13], the hardest, 0.1284. The barrier between the first two is K = 0.0213 MJ/m³, to within about 0.0073 from the k-points and how they are summed. The order has less symmetry than the crystal, and this is for the domain whose spins are reversed by the shortest step along [110] and kept by that along a.", "In meV per magnetic atom, the energy along a less that along [0.50 1 0.25] is made of +0.0170 from spin–orbit coupling in second variation with smearing, +0.0034 from removing the smearing and −0.0081 from the dipolar fields between the atoms (without a sample's shape). Half the change in each element's spin–orbit energy is Fe +0.0074, Ni +0.0094, Al −0.0004. That splits what two elements cause together equally between them, and would add up to the first part if second order were exact.", "Orbital moments are means over a site's atoms, projected on orthogonalised (Löwdin) atomic orbitals, in second variation, and positive where parallel to the atom's spin.", "The dipolar part is summed over the spin density of the run without spin–orbit coupling. It leaves out each atom's field on itself, taking an atom to be all the points that lie nearest to it. With touching spheres as the atoms, it would be −0.0089 meV per magnetic atom, in place of −0.0081.", "In its projected form, r²SCAN sees the spin density only along the direction that is being tested, so a tilt of the spins away from that direction has no exchange field.", "The finest k-mesh has 2,016 points. The directions' energies are summed on it by tetrahedra, which have no smearing but converge more slowly with the k-mesh. The density, the spin and orbital moments and the elements' shares have a Gaussian smearing of 0.1 eV. The PAW data and the cutoff, of 561 eV, are the defaults of the DFT code.", "The remaining notes are on the crystal's structure and ground state.", "In its magnetic order, a distortion strains the crystal by up to 1.7% and shifts atoms by up to 0.06 Å, which is averaged out in the structure that is given."]}, "run_times": {"this_property": ["r²SCAN single point (14 atoms, 252 k-points, spin-polarised): 11 s on 8 vCPUs (AMD EPYC).", "NumPy and SciPy, dipolar sum over the spin density: 2 s on 8 vCPUs (AMD EPYC).", "r²SCAN single point with force-theorem magnetic anisotropy, continued from the converged state (14 atoms, 252 k-points, 2,016-point k-mesh for the non-self-consistent bands, spin-polarised): 2.6 min on 8 vCPUs (AMD EPYC).", "Together these used 22 vCPU-minutes."]}}